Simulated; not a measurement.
{"formula": "Sr2CuO2Br2", "space_group": "I4/mmm", "property": "cell", "units": {"volume": "Å³ per atom", "a": "Å", "c": "Å"}, "notes": ["A calculated cell leaves out zero-point and thermal expansion, unless its method names them.", "The starting structure is a calculated one from the Materials Project, with 7 atoms in the primitive cell.", "The ground states with a U are in r²SCAN+U+rVV10 (U = 3 eV on Cu).", "Each ground state has the lowest of a few collinear magnetic orders, which needn't be the real crystal's.", "A method without structure_from relaxed the crystal itself. Its time sums all of its runs on this crystal, with any search of magnetic orders. A method with structure_from starts from that ground state, whose runs its time leaves out, and so does one with relaxed_again_from, which then relaxes the crystal by its own method. Runs on elements and free atoms, which many crystals share, are mostly left out too. Machines differ, so like runs' times can differ severalfold. K-points are counted before symmetry."], "caution": "Some of these results are doubtful; see the notes after them.", "calculated": {"the local density approximation": [{"method": "LDA", "program": "dft", "values": {"volume": 18.21, "a": 3.9, "c": 16.756}, "magnetic_order": "none", "vCPU_hours": 0.33, "longest_run": "LDA relaxation (7 atoms, 400 k-points, spin-polarised, 11 steps): 29 s on 16 vCPUs (AMD EPYC)"}], "GGAs": [{"method": "BLYP", "program": "dft", "caution": "Some of these results are doubtful; see the notes after them.", "values": {"volume": 32.72, "a": 4.04, "c": 28.062}, "magnetic_order": "none", "vCPU_hours": 3.2, "longest_run": "BLYP relaxation (7 atoms, 400 k-points, spin-polarised, 17 steps): 3.1 min on 16 vCPUs (AMD EPYC)", "notes_on_the_results": {"notes": ["Its layers, chains or molecules are all but unbound in this functional, so its volume probably depends on where the relaxation stopped."]}}, {"method": "PBE", "program": "dft", "values": {"volume": 22.35, "a": 3.989, "c": 19.661}, "magnetic_order": "none", "vCPU_hours": 3.8, "longest_run": "PBE relaxation (14 atoms, 280 k-points, spin-polarised, 4 steps): 5.8 min on 16 vCPUs (Intel Xeon)"}, {"method": "PBEsol", "program": "dft", "values": {"volume": 19.46, "a": 3.939, "c": 17.56}, "magnetic_order": "none", "vCPU_hours": 1.2, "longest_run": "PBEsol relaxation (14 atoms, 400 k-points, spin-polarised, 2 steps): 48 s on 16 vCPUs (AMD EPYC)"}, {"method": "revPBE", "program": "dft", "caution": "Some of these results are doubtful; see the notes after them.", "values": {"volume": 27.34, "a": 4.026, "c": 23.61}, "magnetic_order": "none", "vCPU_hours": 2.6, "longest_run": "revPBE relaxation (7 atoms, 400 k-points, spin-polarised, 28 steps): 3.1 min on 16 vCPUs (AMD EPYC)", "notes_on_the_results": {"notes": ["Its layers, chains or molecules are all but unbound in this functional, so its volume probably depends on where the relaxation stopped."]}}, {"method": "RPBE", "program": "dft", "caution": "Some of these results are doubtful; see the notes after them.", "values": {"volume": 25.75, "a": 4.041, "c": 22.073}, "magnetic_order": "none", "vCPU_hours": 2.3, "longest_run": "RPBE relaxation (14 atoms, 288 k-points, spin-polarised, 2 steps): 2.0 min on 16 vCPUs (Intel Xeon)"}], "GGAs with dispersion forces": [{"method": "PBE+D3", "program": "dft", "values": {"volume": 19.43, "a": 3.982, "c": 17.159}, "magnetic_order": "none", "vCPU_hours": 1.4, "longest_run": "PBE+D3 relaxation (14 atoms, 400 k-points, spin-polarised, 2 steps): 79 s on 16 vCPUs (Intel Xeon)"}, {"method": "revPBE+D3", "program": "dft", "values": {"volume": 19.24, "a": 3.994, "c": 16.884}, "magnetic_order": "none", "vCPU_hours": 1.7, "longest_run": "revPBE+D3 relaxation (14 atoms, 400 k-points, spin-polarised, 2 steps): 2.4 min on 16 vCPUs (AMD EPYC)"}], "meta-GGAs": [{"method": "r²SCAN", "program": "dft", "values": {"volume": 20.32, "a": 3.974, "c": 18.017}, "magnetic_order": "antiferromagnetic", "vCPU_hours": 6.5, "longest_run": "r²SCAN relaxation (7 atoms, 675 k-points, spin-polarised, 7 steps): 3.4 min on 16 vCPUs (Intel Xeon)"}, {"method": "r²SCAN+D3", "program": "dft", "values": {"volume": 19.46, "a": 3.969, "c": 17.293}, "magnetic_order": "antiferromagnetic", "vCPU_hours": 4.3, "longest_run": "r²SCAN+D3 relaxation (7 atoms, 400 k-points, spin-polarised, 7 steps): 3.3 min on 16 vCPUs (Intel Xeon)"}, {"method": "r²SCAN+D4", "program": "dft", "values": {"volume": 19.79, "a": 3.971, "c": 17.572}, "magnetic_order": "antiferromagnetic", "vCPU_hours": 6.4, "longest_run": "r²SCAN+D4 relaxation (7 atoms, 400 k-points, spin-polarised, 9 steps): 3.7 min on 16 vCPUs (Intel Xeon)"}, {"method": "r²SCAN+rVV10", "program": "dft", "values": {"volume": 19.42, "a": 3.97, "c": 17.254}, "magnetic_order": "antiferromagnetic", "vCPU_hours": 5.0, "longest_run": "r²SCAN+rVV10 relaxation (7 atoms, 400 k-points, spin-polarised, 7 steps): 2.5 min on 16 vCPUs (Intel Xeon)"}], "functionals with a Hubbard U": [{"method": "r²SCAN+U+rVV10", "program": "dft", "values": {"volume": 19.39, "a": 3.983, "c": 17.116}, "magnetic_order": "antiferromagnetic", "vCPU_hours": 2.2, "longest_run": "r²SCAN+U+rVV10 relaxation (7 atoms, 400 k-points, spin-polarised, 10 steps): 2.2 min on 16 vCPUs (AMD EPYC)"}], "hybrid functionals": [{"method": "B3LYP", "program": "dft", "caution": "Some of these results are doubtful; see the notes after them.", "values": {"volume": 28.33, "a": 4.01, "c": 24.663}, "magnetic_order": "antiferromagnetic, undecided", "vCPU_hours": 197, "longest_run": "B3LYP relaxation (14 atoms, 32 k-points, spin-polarised, 26 steps): 4.1 h on 16 vCPUs (AMD EPYC)", "notes_on_the_results": {"notes": ["Its layers, chains or molecules are all but unbound in this functional, so its volume probably depends on where the relaxation stopped."]}}, {"method": "HSE06", "program": "dft", "values": {"volume": 21.34, "a": 3.974, "c": 18.918}, "magnetic_order": "antiferromagnetic", "vCPU_hours": 32, "longest_run": "HSE06 relaxation (14 atoms, 32 k-points, spin-polarised, 8 steps): 49 min on 16 vCPUs (Intel Xeon)"}, {"method": "HSE06+D3", "program": "dft", "values": {"volume": 18.6, "a": 3.959, "c": 16.609}, "magnetic_order": "antiferromagnetic", "vCPU_hours": 16, "longest_run": "HSE06+D3 relaxation (14 atoms, 32 k-points, spin-polarised, 9 steps): 16 min on 16 vCPUs (Intel Xeon)"}, {"method": "HSEsol", "program": "dft", "values": {"volume": 19.51, "a": 3.938, "c": 17.615}, "magnetic_order": "antiferromagnetic", "vCPU_hours": 19, "longest_run": "HSEsol relaxation (14 atoms, 32 k-points, spin-polarised, 8 steps): 15 min on 16 vCPUs (Intel Xeon)"}, {"method": "PBE0", "program": "dft", "values": {"volume": 21.31, "a": 3.973, "c": 18.898}, "magnetic_order": "antiferromagnetic", "vCPU_hours": 30, "longest_run": "PBE0 relaxation (14 atoms, 32 k-points, spin-polarised, 8 steps): 36 min on 16 vCPUs (AMD EPYC)"}, {"method": "r²SCAN0", "program": "dft", "values": {"volume": 20.13, "a": 3.967, "c": 17.902}, "magnetic_order": "antiferromagnetic", "vCPU_hours": 20, "longest_run": "r²SCAN0 relaxation (14 atoms, 32 k-points, spin-polarised, 7 steps): 18 min on 16 vCPUs (Intel Xeon)"}, {"method": "r²SCANh", "program": "dft", "values": {"volume": 20.25, "a": 3.971, "c": 17.977}, "magnetic_order": "antiferromagnetic", "vCPU_hours": 16, "longest_run": "r²SCANh relaxation (14 atoms, 32 k-points, spin-polarised, 5 steps): 11 min on 16 vCPUs (Intel Xeon)"}]}, "notes_on_the_results": {"notes_on_several_methods": [{"methods": ["BLYP", "revPBE", "RPBE", "B3LYP"], "note": "Its relaxation moved far from the starting structure, so its bonding may differ from the real crystal's."}]}}